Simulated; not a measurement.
{"formula": "LiSr2ReN4", "space_group": "P2_1/m", "property": "large polarons", "method": {"name": "r²SCAN, by Fröhlich's model and Feynman's solution of it, from the band masses, the Born charges and the vibrations at Γ", "program": "dft", "known_error": "In our tests on six simple semiconductors and halides, the electrons' coupling lay within 20% of the value that follows from measurements in five (listed by Devreese, arXiv:cond-mat/0004497) and was half of it in CuCl (whose measured phonon we took from memory), and holes, edges of d or f bands and compounds of Pb, Bi or Po weren't tested."}, "notes": ["Spin–orbit coupling is left out. Where an edge is made of the levels of Re, other than s levels, it can change that carrier's mass severalfold, and the other values change with the mass.", "Masses are in electron masses, at the polar phonons' energy from each band edge, and α is the Fröhlich coupling. The model leaves out short-range forces, which can trap a carrier whatever its α.", "Here k is in the reciprocal vectors of the cell that is given.", "The remaining notes are on the crystal's structure and ground state.", "The gap in r²SCAN is typically 20 to 30% too narrow, by our tests."], "caution": "Some of these results are doubtful; see the notes after them.", "structure": {"cell": {"a": 6.167, "b": 5.852, "c": 6.888, "beta": 106.51}, "sites": [["Li", "2e", 0.1904, 0.25, 0.3106], ["Sr", "2e", 0.7175, 0.25, 0.4311], ["Sr", "2e", 0.7614, 0.25, 0.9432], ["Re", "2e", 0.2168, 0.25, 0.798], ["N", "2e", 0.3817, 0.25, 0.0625], ["N", "2e", 0.3994, 0.25, 0.6283], ["N", "4f", 0.0302, 0.0054, 0.7482]], "relaxed_in": "r²SCAN", "starting_structure": "a calculated one from the Materials Project"}, "values": {"electron_frohlich_coupling": 2.2, "electron_polaron_binding_meV": 104, "electron_polaron_mass_m_e": 1.3, "hole_frohlich_coupling": 3.47, "hole_polaron_binding_meV": 170, "hole_polaron_mass_m_e": 5.4, "mean_longitudinal_polar_phonon_meV": 46}, "ground_state": {"method": "r²SCAN", "program": "dft", "energy_above_hull_meV_per_atom": 0, "magnetic_order": "none"}, "notes_on_the_results": {"notes": ["ε∞ is 4.87 and ε₀ is 13.1, and 1/ε∞ − 1/ε₀, as a mean over directions, is 0.129. The longitudinal polar modes that screen most lie between 18 and 111 meV. One mean stands for them only roughly.", "Electrons, at Γ: the conductivity mass is 0.81, and α uses ⟨√m⟩² = 0.88. Summed over the polar modes, α is 2.20, and with a mean phonon of 46 meV the length √(ħ/2mω) is 9.7 Å. The polaron is bound by 104 meV, and its mass is 1.3. With the band's anisotropy, the coupling is taken to add to the polaron's mass as α = 2.45 would in a round band. By direction and band, the masses run from about 0.55 to 2.2 or more, so one mass stands for them only roughly.", "Holes, at a point near k = (0.48, 0, −0.28): the conductivity mass is 1.8, and α uses ⟨√m⟩² = 2.3. Summed over the polar modes, α is 3.47, and with a mean phonon of 47 meV the length √(ħ/2mω) is 6.0 Å. The polaron is bound by 170 meV, and its mass is 5.4. With the band's anisotropy, the coupling is taken to add to the polaron's mass as α = 4.44 would in a round band. By direction and band, the masses run from about 0.88 to 5.9 or more, so one mass stands for them only roughly. At 0.51 Å⁻¹ from this edge the band is still within 0.02 eV of it, where even the heaviest fitted mass would put it 0.17 eV away. So the band is flatter along that way than the model takes it to be, or has another valley there, and these carriers' values are rough."]}, "run_times": {"this_property": ["r²SCAN DFPT Γ-point phonons, permittivity and Born charges with their ground state (16 atoms, 60 k-points, further k-points of its own for the field's response): 38 s on 16 vCPUs (AMD EPYC).", "r²SCAN single point with band energies, 2 runs (16 atoms, 40 k-points): 6 s (bands at 197 k-points) and 31 s (bands at 105 k-points) on 16 vCPUs.", "r²SCAN single point with band energies, 3 runs (16 atoms, 40 k-points): from 9 s (bands at 1 k-point) to 15 s (bands at 10 k-points) on 4 vCPUs (AMD EPYC), summing to 34 s.", "Together these used 22 vCPU-minutes."]}}